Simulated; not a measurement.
{"formula": "Ba2SiS4", "space_group": "Pnma", "property": "Seebeck coefficient against doping and temperature", "of": {"carriers": "holes"}, "method": {"name": "Boltzmann equation at a constant relaxation time, on r²SCAN's bands with spin–orbit coupling and without rVV10", "program": "The DFT code and BoltzTraP2 26.3.1", "known_error": "In our only tests with gaps over 1 eV in r²SCAN, on three oxides and TiCoSb, whose gaps reach 2.2 eV, it fell short of all 14 measured coefficients, typically by a third. Our checks add no k-points between the lines that a note describes, so a value can occasionally be off by several times what they show, above all where many bands cross near an edge, as in a supercell."}, "notes": ["Each mass is that of one parabolic band with as many holes and the same conductivity or Seebeck coefficient.", "The values without an axis are for grains of all orientations side by side.", "While one sign of carrier conducts, the coefficient depends on how the relaxation time changes with energy, and not on its length. The second set of values has scattering in proportion to the density of states, which in doped crystals missed measurements by more, nearly always falling short, and sometimes had the wrong sign.", "The highest power factor is sought among the dopings of 10¹⁷ to 10²¹ per cm³ that give the coefficient the carriers' own sign, and leave the Fermi level within 0.5 eV of the gap.", "Doping only moves the Fermi level in the static crystal's bands, which is crude at 10²¹ per cm³. Phonon drag and polarons are left out, and whether the crystal can be so doped or so heated isn't calculated.", "The remaining notes are on the crystal's structure and ground state.", "The gap in r²SCAN+rVV10 is typically 20 to 30% too narrow, by our tests."], "structure": {"cell": {"a": 8.924, "b": 6.758, "c": 12.035}, "sites": [["Ba", "4c", 0.0204, 0.25, 0.1709], ["Ba", "4c", 0.367, 0.25, 0.911], ["Si", "4c", 0.2677, 0.25, 0.5759], ["S", "4c", 0.003, 0.25, 0.9024], ["S", "4c", 0.1911, 0.25, 0.409], ["S", "8d", 0.1747, 0.5058, 0.6475]], "relaxed_in": "r²SCAN+rVV10", "starting_structure": "a calculated one from the Materials Project"}, "values": {"net_doping_per_cm3": [1e+18, 1e+19, 1e+20, 1e+21], "seebeck_coefficient_microvolt_per_K": {"300 K": [678, 480, 284, 103], "600 K": [745, 546, 348, 153], "900 K": [777, 578, 380, 182]}, "seebeck_coefficient_with_scattering_by_density_of_states_microvolt_per_K": {"300 K": [634, 436, 244, 83], "600 K": [715, 517, 320, 130], "900 K": [751, 553, 354, 158]}, "seebeck_coefficient_by_axis_microvolt_per_K": {"a": {"300 K": [673, 475, 278, 94], "600 K": [738, 539, 341, 147], "900 K": [771, 572, 374, 177]}, "b": {"300 K": [683, 485, 291, 117], "600 K": [758, 560, 362, 167], "900 K": [791, 592, 394, 196]}, "c": {"300 K": [676, 478, 281, 96], "600 K": [736, 537, 339, 141], "900 K": [765, 566, 368, 168]}}, "conductivity_over_relaxation_time_1e18_per_ohm_m_s": {"300 K": [0.02, 0.2, 1.9, 18], "600 K": [0.017, 0.17, 1.7, 16], "900 K": [0.014, 0.14, 1.4, 13]}, "conductivity_over_relaxation_time_by_axis_1e18_per_ohm_m_s": {"a": {"300 K": [0.016, 0.16, 1.6, 14], "600 K": [0.013, 0.13, 1.3, 12], "900 K": [0.011, 0.11, 1.1, 9.6]}, "b": {"300 K": [0.021, 0.21, 2.0, 20], "600 K": [0.02, 0.2, 1.9, 19], "900 K": [0.018, 0.18, 1.8, 17]}, "c": {"300 K": [0.022, 0.22, 2.2, 20], "600 K": [0.019, 0.19, 1.8, 16], "900 K": [0.015, 0.15, 1.5, 13]}}, "fermi_level_below_the_valence_band_top_eV": {"300 K": [-0.14, -0.08, -0.02, 0.07], "600 K": [-0.33, -0.21, -0.09, 0.05], "900 K": [-0.55, -0.37, -0.19, 0.01]}, "conductivity_mass_in_electron_masses": {"300 K": [1.4, 1.4, 1.4, 1.6], "600 K": [1.7, 1.7, 1.7, 1.8], "900 K": [2.0, 2.0, 2.0, 2.1]}, "seebeck_mass_in_electron_masses": {"300 K": [4.2, 4.2, 4.2, 3.7], "600 K": [3.5, 3.5, 3.5, 3.1], "900 K": [3.0, 3.0, 3.0, 2.7]}, "highest_power_factor_over_relaxation_time_1e10_W_per_m_K2_s": {"300 K": 22, "600 K": 38, "900 K": 44}, "doping_at_that_power_factor_per_cm3": {"300 K": 5e+20, "600 K": 7e+20, "900 K": 9e+20}, "seebeck_coefficient_at_that_power_factor_microvolt_per_K": {"300 K": 160, "600 K": 179, "900 K": 188}, "gap_of_these_bands_eV": 3.54}, "ground_state": {"method": "r²SCAN+rVV10", "program": "dft", "energy_above_hull_meV_per_atom": 0, "magnetic_order": "none"}, "notes_on_the_results": {"notes": ["The bands have a gap of 3.54 eV, against a gap of 3.54 eV without spin–orbit coupling.", "The sums count the calculated bands' states within 1.2 eV of the band edges, with BoltzTraP2's limit on the Fermi function's argument (fd._FD_XMAX) set to 60. For the second set, our script finds the mean squared velocity at each energy in bins of 0.005 meV, on up to eight randomly shifted k-meshes.", "BoltzTraP2 interpolated the bands from 648 k-points that symmetry leaves distinct, and misses further points near the edges by about 1 meV. The crystal's lattice planes lie up to 12.0 Å apart, so each k-point near a band edge was put on a line of 16 across the zone, at right angles to those planes. As a check, the sums were repeated with lines of half as many, and with a Fourier series that is smoother from one line to the next, each time with other random shifts. That changes the given tables of Seebeck coefficients and conductivities by 2% or less, with a coefficient's size taken as at least 86 μV/K and at most 500."]}, "run_times": {"this_property": ["r²SCAN single point (28 atoms, 18 k-points): 14 s on 4 vCPUs (AMD EPYC).", "r²SCAN single point (28 atoms, 48 k-points): 10 s on 16 vCPUs (AMD EPYC).", "r²SCAN single point with band energies, 3 runs (28 atoms, 18 k-points): from 9 s (bands at 27 k-points) to 18 s (bands at 45 k-points) on 16 vCPUs (AMD EPYC), summing to 38 s.", "r²SCAN+SOC single point with band energies, 3 runs (28 atoms, 18 k-points): from 31 s (bands at 16 k-points) to 2.2 min (bands at 107 k-points) on 16 vCPUs (AMD EPYC), summing to 4.7 min.", "r²SCAN+SOC single point with band energies, 3 runs (28 atoms, 18 k-points): from 4.1 min to 10 min (both of those: bands at 157 k-points) on 16 vCPUs (Intel Xeon), summing to 19 min.", "BoltzTraP2, band interpolation and Boltzmann transport, 3 runs (28 atoms, 34 bands): from 37 s to 45 s (both of those: 648 irreducible k-points) on 4 vCPUs (AMD EPYC), summing to 2.1 min.", "Together these used 6.8 vCPU-hours."]}}